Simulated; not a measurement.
{"formula": "Ag4OF2", "space_group": "C2/m", "property": "surface energy and work function", "of": {"face": "(1 0 0)", "termination": "half a plane of F, with 2 Ag at 1.70 Å beneath it as cut"}, "method": {"name": "r²SCAN on a slab", "program": "dft", "known_error": "In our r²SCAN tests on four faces of Fe and Ni, work functions were 0.25 to 1.0 eV too low, and Fe's mean surface energy matched measurement; other magnets' are untested."}, "notes": ["The slab was started in the crystal's magnetic order, and no other was tried at the face.", "The surface stress is rough: in our test on one face of a metal, it went from 0.8 to 1.9 N/m with the mesh and the thickness.", "The cut leaves half of one plane on each side, and a face that ends in a whole plane can have very different values.", "The cut breaks 35.2 Ag–F (2.32 to 2.59 Å) bonds per nm², for the two new faces together.", "The slab is bare and stoichiometric. A learned potential (PET-OMat) chose its cut and starting positions, from which r²SCAN relaxed it, with its middle held. A reconstruction may have been missed, and no other thickness was tried.", "The remaining notes are on the crystal's structure and ground state.", "Without a U, r²SCAN can turn an insulating oxide or halide with moments into a metal."], "caution": "Some of these results are doubtful; see the notes after them.", "values": {"surface_energy_J_per_m2": 0.51, "work_function_eV": 6.71, "tensile_surface_stress_averaged_over_directions_N_per_m": -0.6, "outer_atoms_move_out_from_slab_middle_A": {"F": -0.28}}, "structure": {"cell": {"a": 12.946, "b": 3.073, "c": 5.554, "beta": 115.11}, "sites": [["Ag", "4i", 0.1025, 0, 0.444], ["Ag", "4i", 0.3923, 0, 0.1025], ["O", "2a", 0, 0, 0], ["F", "4i", 0.2525, 0, 0.2594]], "relaxed_in": "r²SCAN", "starting_structure": "a calculated one from the Alexandria database", "slab": {"atoms": 28, "thickness_A": 11.7, "surface_cell": {"a": 3.07, "b": 11.11, "gamma": 90.0}}}, "ground_state": {"method": "r²SCAN", "program": "dft", "energy_above_hull_meV_per_atom": 52, "magnetic_order": "antiferromagnetic"}, "notes_on_the_results": {"notes": ["Relaxing forms new Ag–F bonds of 2.10 Å in place of severed ones.", "It moves F atoms by up to 2.3 Å, so the values are of a face that has rearranged, and may no longer end as it was cut.", "Relaxed in a learned potential, the crystal itself gains a little by distorting, which may have lowered this surface energy by up to 0.03 J/m².", "Another cut of this face gives 0.58 J/m².", "The remaining notes are on the crystal's structure and ground state.", "DFT often gives a metal weak moments that the real one lacks, so this one's may not be real."]}, "run_times": {"this_property": ["The learned potential PET-OMat, first guess at the structure, which DFT may not use (14 atoms): 8 s on 4 vCPUs (AMD EPYC).", "The learned potential PET-OMat, screening and relaxations of candidate slabs, 4 runs: from 2.8 min (at most 96 atoms, 1 face) to 9.8 min (at most 96 atoms, 14 faces) on 16 vCPUs (AMD EPYC), summing to 20 min.", "r²SCAN relaxation in a fixed cell, 6 runs (spin-polarised, cell with vacuum): from 34 s (28 atoms, 48 k-points, 4 steps) to 11 min (70 atoms, 20 k-points, 10 steps) on 16 vCPUs, summing to 30 min.", "r²SCAN single point, 7 runs (spin-polarised): from 59 s (14 atoms, 945 k-points) to 5.5 min (70 atoms, 35 k-points, cell with vacuum) on 16 vCPUs, summing to 18 min.", "Together these used 18 vCPU-hours.", "These runs were for 4 cuts of its faces together."]}}